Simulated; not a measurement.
{"formula": "Sn5Se4", "space_group": "P2_1/c", "property": "surface energy and band edges", "of": {"face": "(1 0 -1)", "termination": "Se, with Sn at 0.37 Å beneath it as cut"}, "method": {"name": "r²SCAN+rVV10 on a slab", "program": "dft"}, "notes": ["The cut breaks 5.6 Sn–Se (2.65 to 3.12 Å) and 2.8 Sn–Sn (3.03 Å) bonds per nm², besides 2.8 Sn–Se (3.43 Å) contacts, for the two new faces together.", "The slab is bare and stoichiometric. A learned potential (PET-OMat) chose its cut and starting positions, from which r²SCAN+rVV10 relaxed it, with its middle held.", "The values leave out spin–orbit coupling."], "caution": "Some of these results are doubtful; see the notes after them.", "structure": {"cell": {"a": 7.654, "b": 5.778, "c": 12.435, "beta": 109.32}, "sites": [["Sn", "2a", 0, 0, 0], ["Sn", "4e", 0.1825, 0.173, 0.7028], ["Sn", "4e", 0.3553, 0.7354, 1.0292], ["Se", "4e", 0.0967, 0.1333, 0.372], ["Se", "4e", 0.4298, 0.6148, 0.343]], "relaxed_in": "r²SCAN+rVV10", "starting_structure": "a calculated one from the Open Quantum Materials Database", "slab": {"atoms": 54, "thickness_A": 22.0, "surface_cell": {"a": 5.78, "b": 12.26, "gamma": 90.0}}}, "values": {"surface_energy_J_per_m2": null, "ionisation_energy_eV": null, "electron_affinity_eV": null}, "ground_state": {"method": "r²SCAN+rVV10", "program": "dft", "energy_above_hull_meV_per_atom": 97, "magnetic_order": "none"}, "notes_on_the_results": {"notes": ["More than 3.5 Å below the face, neighbouring atoms move 0.5 Å against each other as the slab relaxes, so it may no longer be a piece of this crystal. So its figures are unreliable, and none is given as a value.", "The remaining notes are on the crystal's structure and ground state.", "The crystal's relaxation moved far from the starting structure.", "In r²SCAN+rVV10, a gap as narrow as this crystal's is often half the real one, or less."], "on_the_method": {"known_error": "None applies, since it gives no value."}}, "run_times": {"this_property": ["The learned potential PET-OMat, first guess at the structure, which DFT may not use (18 atoms): 8 s on 4 vCPUs (AMD EPYC).", "The learned potential PET-OMat, screening and relaxations of candidate slabs, 3 runs (at most 128 atoms): from 95 s (1 face) to 11 min (16 faces) on 16 vCPUs, summing to 15 min.", "r²SCAN+rVV10 relaxation in a fixed cell (36 atoms, 8 k-points, cell with vacuum, 11 steps): 3.1 min on 4 vCPUs (AMD EPYC 9R45).", "r²SCAN+rVV10 relaxation in a fixed cell, 6 runs (cell with vacuum): from 34 s (18 atoms, 12 k-points, 7 steps) to 3.1 min (54 atoms, 8 k-points, 8 steps) on 16 vCPUs, summing to 12 min.", "r²SCAN+rVV10 single point, 4 runs: from 23 s (18 atoms, 75 k-points) to 44 s (36 atoms, 15 k-points, cell with vacuum) on 4 vCPUs, summing to 2.1 min.", "r²SCAN+rVV10 single point, 9 runs: from 11 s (18 atoms, 60 k-points) to 2.6 min (54 atoms, 15 k-points, cell with vacuum) on 16 vCPUs, summing to 7.0 min.", "r²SCAN+rVV10 single point with band energies, 4 runs: from 10 s (18 atoms, 36 k-points, bands at 1 k-point) to 5.9 min (54 atoms, 15 k-points, bands at 22 k-points, cell with vacuum) on 16 vCPUs, summing to 8.2 min.", "HSE06 single point with band energies (18 atoms, 36 k-points, bands at 5 k-points): 62 s on 32 vCPUs (Intel Xeon).", "HSE06 single point with band energies, 2 runs (18 atoms, 36 k-points): 44 s (bands at 14 k-points) and 74 s (bands at 15 k-points) on 32 vCPUs.", "HSE06 single point, 2 runs (cell with vacuum): 55 s (18 atoms, 9 k-points) and 3.9 min (36 atoms, 6 k-points) on 16 vCPUs (Intel Xeon).", "Together these used 15 vCPU-hours.", "These runs were for 4 cuts of its faces together."]}}